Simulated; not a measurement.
{"formula": "CsAg5Te3", "space_group": "P4_2/mnm", "property": "spin–orbit splittings at the band edges", "method": {"name": "r²SCAN with spin–orbit coupling", "program": "dft", "known_error": "In our tests on 11 semiconductors with no atom heavier than tellurium, r²SCAN's split-off energies were typically 5% under the measured ones (in Carrier and Wei, arXiv:cond-mat/0403409), while its gaps are usually too narrow, and its spin splittings have had only one test against measurement (Sakano et al., arXiv:1205.3005)."}, "notes": ["The bands, and so the gap, were made self-consistent with spin–orbit coupling, with no atom moved.", "The crystal has an inversion, which with time reversal keeps every level twofold, so no band's spins are split.", "The remaining notes are on the crystal's structure and ground state.", "The ground state's band edges weren't searched for again with spin–orbit coupling, so its gap with that may be too wide. The ground state's two gaps alone don't show whether spin–orbit coupling has inverted the bands.", "r²SCAN+rVV10 puts Cu's and Ag's filled d levels too high, so such a compound's gap is typically 0.6 to 1.1 eV too narrow, and can close."], "caution": "Some of these results are doubtful; see the notes after them.", "structure": {"cell": {"a": 14.619, "c": 4.547}, "sites": [["Cs", "4f", 0.1114, 0.1114, 0], ["Ag", "4g", 0.1802, 0.8198, 0], ["Ag", "8i", 0.0143, 0.3977, 0], ["Ag", "8i", 0.211, 0.415, 0], ["Te", "4f", 0.3998, 0.3998, 0], ["Te", "8i", 0.1765, 0.6146, 0]], "relaxed_in": "r²SCAN+rVV10", "starting_structure": "a measured one from the Crystallography Open Database"}, "values": {"r²SCAN_gap_without_the_coupling_eV": 0.2, "r²SCAN_gap_with_the_coupling_eV": 0.1, "valence_top_at": "Γ", "conduction_bottom_at": "Γ", "valence_spin_splitting_meV": 0, "valence_spin_splitting_coefficient_α_eV_Å": 0, "conduction_spin_splitting_meV": 0, "conduction_spin_splitting_coefficient_α_eV_Å": 0}, "ground_state": {"method": "r²SCAN+rVV10", "program": "dft", "energy_above_hull_meV_per_atom": 0, "magnetic_order": "none"}, "notes_on_the_results": {"notes": ["In so narrow a gap the coupling may have inverted the bands, which this calculation doesn't check.", "Without the coupling, the valence edge at Γ has three levels within 92 meV. With it, the second pair of levels there lies 143 meV lower than the first, and the third 196 meV lower. The closest fit to one threefold level has a split-off energy of 148 meV, with the reverse of the coupling's sign in p orbitals. That doesn't count as a value, since without the coupling another level lies only 158 meV beyond them, and may be among those pairs.", "Without the coupling, the conduction edge isn't a threefold level that lies clear of the other bands, so it gets no split-off energy."]}, "run_times": {"this_property": ["r²SCAN single point (36 atoms, 12 k-points): 41 s on 4 vCPUs (AMD EPYC).", "r²SCAN single point (36 atoms, 40 k-points): 25 s on 16 vCPUs (AMD EPYC).", "r²SCAN single point with band energies, 2 runs (36 atoms, 32 k-points): 27 s (bands at 3 k-points) and 40 s (bands at 33 k-points) on 16 vCPUs.", "r²SCAN+SOC single point with band energies (36 atoms, 16 k-points, with a search for the band edges over many further k-points): 68 s on 16 vCPUs (AMD EPYC).", "Together these used 45 vCPU-minutes."]}}